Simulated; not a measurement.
{"formula": "Bi2TeS2", "space_group": "R3m", "property": "point defect", "of": {"defect": "F on Te's site"}, "method": {"name": "r²SCAN+rVV10 supercell at one k-point, searched from several starting structures in PBEsol, corrected for its size, and set against HSE06's band edges", "program": "VASP 6.6.1, with our DFT code for the band edges and the permittivity, and pydefect 0.10.1 for the correction", "known_error": "Twenty donors' levels were 0.15 eV from measured ones on average, but the seven deeper than 0.1 eV were 0.4 off and the worst 1.4; formation energies were 0.5 eV off for Schottky and Frenkel pairs, nearly all in halides, and a like calculation of neutral oxygen vacancies was 0.8 eV off."}, "notes": ["Charges from +1 to −1 were calculated, in a supercell of 50 atoms whose images lie 10.9 Å apart. There, at one mean-value k-point, away from Γ, VASP relaxed eleven defect structures with PBEsol, and then, with r²SCAN+rVV10, the best at each charge that the defect held. A relaxation stops, often at its first step in the second functional, once it is predicted to gain under 4 meV more in the first or 8 meV in the second, and that gain is counted. One that runs out of steps may have up to 50 meV left. The size correction (after Kumagai and Oba) uses a static permittivity of 14 to 89 by axis.", "Only the nearest neighbours are listed, so longer bonds may be left out.", "The remaining notes are on the crystal's structure and ground state.", "The ground state's two gaps alone don't show whether spin–orbit coupling has inverted the bands.", "Without spin–orbit coupling, the gap in r²SCAN+rVV10 of a compound of Pb, Bi or Po can be far wider than the real one, as it is in PbTe and Bi₂Te₃.", "With spin–orbit coupling a gap in r²SCAN+rVV10 is usually too narrow, unless the bands are inverted, so it needn't be nearer the real one than the gap without."], "structure": {"cell": {"a": 4.135, "c": 29.173}, "sites": [["Bi", "3a", 0, 0, 0], ["Bi", "3a", 0, 0, 0.2097], ["Te", "3a", 0, 0, 0.3957], ["S", "3a", 0, 0, 0.6035], ["S", "3a", 0, 0, 0.829]], "relaxed_in": "r²SCAN+rVV10", "starting_structure": "a calculated one, made by putting other elements into a structure from the Materials Project or the Crystallography Open Database and relaxing it with the learned potential PET-OMat"}, "values": {"host_band_gap_eV": 1.16, "stable_charges": [1, 0], "transition_levels": [{"charges": "+1/0", "above_valence_band_eV": 1.15, "below_conduction_band_eV": 0.0, "kind": "shallow donor"}], "formation_energy_with_fermi_level_at_valence_band_top_eV": {"+1": -0.18, "0": 0.98, "-1": 2.35}, "formation_energy_with_fermi_level_in_mid_gap_eV": 0.4, "growth_for_these_energies": {"favours_the_defect": "most", "chemical_potentials_from_elements_at_0_K_eV": {"F": -3.56, "Te": -0.47}, "in_equilibrium_with": ["the phases into which the crystal would decompose, in its place", "solid Bi₂S₃ from the Materials Project", "solid Bi₂Te₂S from the Materials Project", "solid BiF₃ from the Materials Project", "solid Bi₄Te₃ from the Materials Project"]}}, "ground_state": {"method": "r²SCAN+rVV10", "program": "our DFT code", "energy_above_hull_meV_per_atom": 21, "magnetic_order": "none"}, "notes_on_the_results": {"notes": ["Aligned by the mean electrostatic potential, HSE06's valence-band top lies 0.18 eV below r²SCAN+rVV10's, and its conduction-band bottom 0.06 eV above r²SCAN+rVV10's, whose gap is 0.92 eV with the supercell's settings. These values leave out spin–orbit coupling, which narrows the ground state's gap by 0.73 eV. Unless it is said below, a deep level stays put while those edges move, so its depth changes by that edge's shift.", "The level (+1/0) is shallow: no deeper state of its electron was found by a search that began in PBEsol, and a hydrogen-like model with a calculated band mass of 0.28 free-electron masses binds it by under 0.01 eV. No negative state was found to be stable in the gap (though the crossing (+1/−1) lies only 0.11 eV inside the conduction band).", "At a charge of +1, it has 3 Bi at 2.49 Å, where Te had 3 Bi at 3.00 Å, and lies 1.2 Å off the site.", "At a charge of −1 it or the atoms near it can rearrange, but the best such structure that was found misses being stable by 0.21 eV where it comes nearest: it has 2 Bi at 2.29 to 2.37 Å, where Te had 3 Bi at 3.00 Å (of which 1 Bi is now 3.39 Å away), and lies 1.1 Å off the site.", "These energies put the crystal 21 meV per atom above its competing phases of other formulas, which is within the functional's error, so it is taken as level with them, which narrows the chemical potentials' range or fixes them.", "F₂ is taken as no richer than at 1000 K and 1 bar, and all else is at 0 K. With the Fermi level less than 0.18 eV above the valence-band top its energy is below zero, so it would form until it had pushed the Fermi level back."]}, "run_times": {"this_property": ["Our DFT code, r²SCAN single point, 2 runs (5 atoms): 4 s (100 k-points) and 9 s (338 k-points) on 4 vCPUs.", "Our DFT code, r²SCAN single point with band energies, 3 runs (5 atoms): from 5 s (200 k-points, bands at 7 k-points) to 20 s (200 k-points, bands at 104 k-points) on 4 vCPUs (Intel Xeon), summing to 31 s.", "Our DFT code, HSE06 single point with band energies (5 atoms, 121 k-points, bands at 4 k-points): 70 s on 16 vCPUs (Intel Xeon).", "Our DFT code, r²SCAN DFPT Γ-point phonons, permittivity and Born charges with their ground state (5 atoms, 200 k-points, 675-point k-mesh for the density and further k-points of its own for the field's response): 1.7 min on 4 vCPUs (AMD EPYC).", "pydefect, finite-size charge corrections, 11 runs: 2 to 4 s each on 4 vCPUs (AMD EPYC), summing to 29 s.", "Its runs, timed or not, include those on the perfect crystal, and any on an element, but not those behind its hull of competing phases."]}}